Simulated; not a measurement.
{"formula": "ZrMnGe", "space_group": "P-62m", "property": "magnetic ground state among collinear orders", "method": {"name": "r²SCAN", "program": "dft", "known_error": "On metals of V to Ni other than oxides and halides in our tests, it told rightly whether a magnet has a net moment or is an antiferromagnet in 82 of 96, made strong magnets' net moments 14% too large on average, and gave moments to 13 of 22 that have no magnetic order. Its competing phases and elements may have used any of our builds. Put on one zero, their energies agreed within 0.13 meV per atom in nine of ten, but about one magnetic run in fifty ended in another state."}, "notes": ["The moments are spins alone, and a site's is that within a sphere whose radius is about 0.4 of its atom's shortest bond.", "A label such as Ge1 counts that element's sites, in the structure's order.", "The polarisation is averaged over about 0.1 eV.", "Moments that are too large can reverse the polarisation's sign, as they do in iron.", "In our tests r²SCAN made most magnetic metals' net moments too large, a few by over half. A weak moment can be several times too large, and even a large one may not be real.", "r²SCAN's large moments on Mn made several metals' volumes over 5% too large in our tests."], "caution": "Some of these results are doubtful; see the notes after them.", "structure": {"cell": {"a": 6.839, "c": 3.815}, "sites": [["Zr", "3f", 0.4117, 0, 0], ["Mn", "3g", 0.7515, 0, 0.5], ["Ge", "1a", 0, 0, 0], ["Ge", "2d", "1/3", "2/3", 0.5]], "relaxed_in": "r²SCAN", "starting_structure": "a calculated one from the Open Quantum Materials Database"}, "values": {"magnetic_order": "ferromagnetic", "kind_of_order_is_decided_in_this_method": true, "net_moment_μB_per_formula_unit": 2.87, "magnetisation_T": 0.65, "site_moments_μB": {"Zr": -0.39, "Mn": 3.5, "Ge1": -0.07}, "spin_polarisation_at_fermi_level_percent": 1, "list_of_orders": [{"order": "parallel spins", "energy_meV_per_magnetic_atom": 0}, {"order": "spins opposed in none of the Mn–Mn pairs at 2.94 Å, none at 3.81 Å and 2/3 at 4.54 Å", "energy_meV_per_magnetic_atom": 103}, {"order": "spins opposed in none of the Mn–Mn pairs at 2.94 Å, half at 3.81 Å and none at 4.54 Å", "energy_meV_per_magnetic_atom": 122}, {"order": "spins opposed in 2/3 of the Mn–Mn pairs at 2.94 Å, none at 3.81 Å and 1/3 at 4.54 Å", "energy_meV_per_magnetic_atom": 155}]}, "ground_state": {"method": "r²SCAN", "program": "dft", "energy_above_hull_meV_per_atom": 0}, "notes_on_the_results": {"notes": ["By their coarse meshes of k-points, the list's energies can be several meV off.", "The opposed moments on Zr are too small to count in the order's name, and over 0.5 μB they would make it ferrimagnetic.", "This is the lowest state found from 16 collinear starts. The list's distances and energies, per Mn, are from rougher runs with fewer k-points, on the structure relaxed from parallel spins. With the two compared states relaxed and with the full k-points, the best other state lies 96 meV per Mn higher. The list leaves out further states, from +184 up."]}}